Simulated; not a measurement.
{"film": "amorphous In–Ga–Zn oxide (In:Ga:Zn = 1:3:2)", "defect": "one N in place of an O", "series": "N atoms in place of O in amorphous In–Ga–Zn oxide (In:Ga:Zn = 1:3:2), from site to site", "method": "Plane-wave PAW DFT in our DFT code, at the one k-point (¼, ¼, ¼) and at the film's own fixed lattice. r²SCAN found the structures, with the middle of a smooth cutoff at 330 eV in the searches and then at 540 eV. HSE06, DD-PBE0 and HISS are single points at those structures, at 510 eV. DD-PBE0 has 1/ε∞ = 0.294 of exact exchange, by the film's calculated ε∞, and HISS is a double range-separated hybrid. An even number of electrons was relaxed without spin, and then tested for a lower magnetic state in r²SCAN, but not in the hybrids. \"HSE06, relaxed\" is no single point, but has each structure converged again in HSE06. At each charge DFT relaxed starting structures about the site. Where a first round of those gave a form of the wanted sort, with an even number of electrons, a learned potential proposed more. The lowest form of that sort was taken, which needn't be the lowest in the cell. Where hops were searched, it then settled, step by step, into any lower minimum that it reaches with its charge kept, either over less than 0.2 eV or, if that minimum is no hop away, by a way no higher than its lowest hop. The film wasn't annealed about it. At −1 it's the ion N³⁻ at the chosen O's site, or within 2.5 Å of it. At 0 that N has one hole, and at +1 it's bonded to a neighbouring O, wherever the two then lie. A lone N with two holes, or one that is bonded to several O, wasn't searched. A single hole counts as trapped if two atoms have at least 0.45 of its spin in r²SCAN, by Hirshfeld's moments. r²SCAN tends to spread a hole, and to distort the film too little about it. It may find none where a hybrid would, and the hybrids' single points may bind one too weakly. That, or a missed form, would make the correlation energy U too low. A formation energy has the Fermi level at the same method's conduction edge, counts N from ½N₂ and O from ½O₂ at rest, and has Kumagai and Oba's correction for a charge's images. A level (q/q′) is the Fermi level at which those charges' lowest forms tie. Unless they say otherwise, levels are counted from the same method's conduction edge in the perfect cell, with its atoms at rest, so a positive one is in the band. The valence edge is that cell's highest filled level, and a level under it means that the holes would rather be in the band. Two charges' forms may lie at different places, and what is calculated from both then includes the energy of that move. The edges are from a 2×2×2 mesh through Γ. Electrons that spread over more than a quarter of the atoms are the band's, and give no value. Atoms' charges and spins, lengths and harmonic wavenumbers are r²SCAN's, the last with all but the defect's own atoms held. A free energy adds the ideal gases, those atoms' modes and an O₂'s spin states, less the chosen O's three modes for each O of the film that those atoms include or replace, and no other change in the film's vibrations or edges. To see whether the glass itself had relaxed, each of r²SCAN's forms was undone and relaxed, which can miss a gain. A form one hop away wasn't, and may include one. It's the end of a hop that was recorded, and others may end lower. In, Ga and Zn count as bonded to O, F or N within 2.65, 2.35 and 2.5 Å, and to Cl within 0.35 more. Two anions are bonded within 2.1 Å, or 2.3 with Cl. A metal's count of O leaves out an added O₂. Its bond to O is broken or made if it passes that length by 0.15 Å on both sides. Coordinates are in Å from the middle of the defect's anions, or from the O that has most of a lone hole, as are a form's distances to the chosen site and to other forms. The film's change leaves out any atom that is added or taken out, with its bonds.", "film's_making": "The film is modelled by 8 cubic, periodic and stoichiometric cells of 168 atoms, with no surface and no hydrogen of their own. A learned potential cooled each from a melt, at 10 K/ps from 1,900 to 700 K, at no pressure. r²SCAN relaxed the cells to zero pressure, though a cube keeps a shear stress of about 1 GPa, and aged them: it put a vacancy (neutral, and +2) or a proton at each O, or a hydride beside each metal atom, relaxed, undid that and relaxed again, and kept any form that was over 0.04 eV lower with no O–O or metal–metal bond. A wider search can still find lower ones. A sputtered or ALD film isn't made so, and its structure may differ.", "known_errors": "At 30 sites of ten such defects in three compositions, r²SCAN's search was repeated with up to twice the starts and other random shakes. Of their 55 forms, 51 kept their energy within 0.05 eV. The other four differed by 0.3 to 0.5 eV (20 to 35% of r²SCAN's mean gap), two each way, so a search can miss a lower form. In cells four times as large, relaxed again in r²SCAN at the lower cutoff and with no new search, 55 formation energies moved by 0.13 eV, and 39 levels by 0.12 (root mean squares; both about 9% of that gap). Those of charged added O, of two holes and of two trapped electrons moved by up to 0.5. At the same structures, 16 r²SCAN levels differed in VASP by 0.04 eV, and 47 formation energies by 0.08 (root mean squares; 3 and 6% of that gap). From each method's conduction edge, 27 two-electron levels of added O, and of N, F or Cl in an O's place, lay on average 0.60 eV higher in r²SCAN than in the RPA with G₀W₀'s edge, and 0.42 higher in HSE06 (20 and 14% of G₀W₀'s gap). DD-PBE0's and HISS's differed from the RPA's by 2 and 4% of it (root mean squares).", "lab_check": "No energy or level of this defect in an amorphous film was compared with a measurement, so those and their trends with composition are unchecked. In crystals, the enthalpies of making Zn₃N₂, GaN and InN from their metals' oxides and N₂, with O₂ given off, were compared with measured ones, at 298 K and with r²SCAN's harmonic modes. HSE06's were 8% too low (0.39 eV for each N; a root mean square), which misses our bar of 0.2 eV, DD-PBE0's 8%, r²SCAN's 6% and HISS's 3%. HSE06's changes between metals were off by 22% of the measured changes, within our bar of 50%. In crystalline ZnO, the (0/−1) level's depth under the conduction edge was compared with a measured optical threshold. HSE06's was 45% too shallow (0.95 eV), which misses our bar of 0.3 eV, r²SCAN's 72%, DD-PBE0's 30% and HISS's 27%, though a threshold can overstate a level's depth. There HSE06 puts most of the neutral form's hole on N, as is observed. The level's change between oxides is unchecked. HSE06's gap of amorphous InGaZnO₄ is 21% under measured ones, and DD-PBE0's and HISS's are 8 to 9% over.", "cell": {"atoms": "In12 Ga36 Zn24 O96", "side_Å": 12.93, "film's_density_g/cm³": 5.48}, "site": "cell 7, site 104 (Ga2Zn), an O that was chosen at random, apart from its cell's others", "that_O_in_the_perfect_film": {"its_metals_(and_how_many_O_each_has)": "Ga at 1.84 Å (4 O), Ga at 1.85 Å (4 O), Zn at 1.99 Å (4 O)", "Bader_charge_e": -1.32, "electron's_potential_energy_over_the_mean_at_O_eV": -0.17, "atoms_within_3.5_Å_of_it_xyz": "O 0.00 0.00 0.00; Ga 0.80 0.99 -1.33; Ga 1.46 -0.87 0.72; Zn -1.82 -0.38 0.73; O 1.95 0.00 2.22; O -0.51 2.04 -2.11; O 1.11 -2.67 0.74; O 2.88 -0.64 -0.42; O -2.87 0.65 -0.58; O -1.70 0.78 2.40; O 1.30 -0.06 -2.76; O 2.25 1.94 -0.72; Ga -1.06 2.42 1.84; Ga -2.19 2.18 -1.32"}, "cell's_gap_eV": {"r²SCAN": 1.64, "HSE06": 2.83, "DD-PBE0": 3.98, "HISS": 3.75, "HSE06, relaxed": 2.88}, "calculated_static_permittivity_in_the_correction": 11.3, "charges": [{"charge": "+1", "starting_structures": "33, of which 1 shared their charge with a band, or had no bond to hold it", "it_is": "N bonded to an O", "bonds": ["O–N at 1.535 Å"], "its_anions": [{"atom": "O", "its_metals_(and_how_many_O_each_has)": "Ga at 1.88 Å (4 O), Zn at 2.15 Å (4 O)", "Bader_charge_e": -0.88}, {"atom": "N", "its_metals_(and_how_many_O_each_has)": "Ga at 1.92 Å (3 O), Ga at 1.96 Å (3 O), Zn at 2.10 Å (3 O)", "Bader_charge_e": -0.93}], "from_the_chosen_site_Å": 1.42, "film's_change": {"furthest_move": "O by 1.37 Å", "move_over_0.5_Å": "1 O", "bonds_broken": "1 In–O", "bonds_made": "1 In–O"}, "atoms_within_3.5_Å_xyz": "O 0.16 0.60 0.45; N -0.16 -0.60 -0.45; Ga 0.47 0.10 -2.12; Ga -1.53 1.33 0.86; Ga 1.27 -1.89 -0.10; Zn -2.08 -1.37 -0.07; Zn 2.17 0.68 1.23; O 1.92 -1.25 1.44; O -2.38 -0.15 1.56; O 2.06 0.95 -1.79; O -2.16 2.16 -0.68; O -0.81 1.16 -2.94; O 2.67 -1.68 -1.29; O -3.14 -0.39 -1.41", "its_own_atoms'_wavenumbers_cm⁻¹": [770, 626, 613, 536, 291, 256], "formation_energy_eV": {"r²SCAN": 5.52, "HSE06": 5.7, "DD-PBE0": 6.23, "HISS": 6.36, "HSE06, relaxed": 5.71}, "of_which_the_images'_correction_in_r²SCAN_eV": 0.15, "to_add_for_a_free_energy_eV": {"against": "1 bar of N₂ and 0.2 bar of O₂"}}, {"charge": "0", "starting_structures": "7, of which 1 shared their charge with a band, or had no bond to hold it", "its_anions": [{"atom": "N", "its_metals_(and_how_many_O_each_has)": "Ga at 1.90 Å (3 O), Ga at 1.91 Å (3 O), Zn at 1.98 Å (3 O)", "Bader_charge_e": -1.16, "spin": 0.79}], "atoms_with_at_least_0.1_of_the_hole's_spin": [{"atom": "N", "its_metals_(and_how_many_O_each_has)": "Ga at 1.90 Å (3 O), Ga at 1.91 Å (3 O), Zn at 1.98 Å (3 O)", "Bader_charge_e": -1.16, "spin": 0.79, "is_the_defect's_own_atom": true}], "from_the_chosen_site_Å": 0.09, "film's_change": {"furthest_move": "O by 0.21 Å"}, "atoms_within_3.5_Å_xyz": "N 0.00 0.00 0.00; Ga 0.77 1.09 -1.35; Ga 1.56 -0.87 0.66; Zn -1.82 -0.33 0.71; O 2.02 0.01 2.17; O 1.24 -0.01 -2.75; O 1.26 -2.69 0.65; O -2.91 0.70 -0.57; O -1.76 0.85 2.36; O -0.53 2.14 -2.15; O 3.02 -0.65 -0.45; O 2.28 1.99 -0.81; Ga -1.11 2.48 1.79; Ga -2.23 2.20 -1.36; O 0.67 2.78 2.00", "formation_energy_eV": {"r²SCAN": 4.41, "HSE06": 4.53, "DD-PBE0": 4.54, "HISS": 4.6, "HSE06, relaxed": 4.52}}, {"charge": "−1", "starting_structures": "25", "it_is": "a nitride ion", "its_anions": [{"atom": "N", "its_metals_(and_how_many_O_each_has)": "Ga at 1.88 Å (3 O), Ga at 1.90 Å (3 O), Zn at 1.98 Å (3 O), Ga at 1.99 Å (3 O)", "Bader_charge_e": -1.64}], "from_the_chosen_site_Å": 0.44, "film's_change": {"furthest_move": "Ga by 0.80 Å", "move_over_0.5_Å": "2 Ga", "bonds_broken": "1 Ga–O and 1 Zn–O", "bonds_made": "1 Ga–O"}, "atoms_within_3.5_Å_xyz": "N 0.00 0.00 0.00; Ga 0.86 0.68 -1.53; Ga 1.44 -1.10 0.55; Zn -1.80 -0.76 0.33; Ga -0.53 1.50 1.19; O -1.72 0.45 2.19; O 2.11 -0.36 2.07; O -0.39 1.72 -2.44; O -1.50 2.63 -0.02; O -2.86 0.33 -1.01; O 2.40 1.59 -1.01; O 2.92 -0.97 -0.57; O 0.89 2.37 1.87; O 1.09 -2.93 0.47; Ga -2.06 1.90 -1.63; O 1.37 -0.43 -2.92", "its_own_atoms'_wavenumbers_cm⁻¹": [711, 635, 486], "formation_energy_eV": {"r²SCAN": 3.77, "HSE06": 3.58, "DD-PBE0": 3.18, "HISS": 3.52, "HSE06, relaxed": 3.54}, "of_which_the_images'_correction_in_r²SCAN_eV": 0.12, "to_add_for_a_free_energy_eV": {"against": "1 bar of N₂ and 0.2 bar of O₂", "100 °C": -0.04}}], "between_the_charges'_forms_in_r²SCAN_Å": {"+1 and 0": 1.4, "+1 and −1": 1.1, "0 and −1": 0.5}, "levels_from_the_conduction_edge_eV": {"(+1/−1)": {"r²SCAN": -0.88, "HSE06": -1.06, "DD-PBE0": -1.53, "HISS": -1.42, "HSE06, relaxed": -1.09}, "(+1/0)": {"r²SCAN": -1.1, "HSE06": -1.17, "DD-PBE0": -1.7, "HISS": -1.76, "HSE06, relaxed": -1.19}, "(0/−1)": {"r²SCAN": -0.65, "HSE06": -0.95, "DD-PBE0": -1.36, "HISS": -1.08, "HSE06, relaxed": -0.98}}, "those_levels_over_the_valence_edge_eV": {"(+1/−1)": {"r²SCAN": 0.76, "HSE06": 1.78, "DD-PBE0": 2.45, "HISS": 2.34, "HSE06, relaxed": 1.79}, "(+1/0)": {"r²SCAN": 0.54, "HSE06": 1.67, "DD-PBE0": 2.28, "HISS": 2.0, "HSE06, relaxed": 1.69}, "(0/−1)": {"r²SCAN": 0.99, "HSE06": 1.88, "DD-PBE0": 2.62, "HISS": 2.68, "HSE06, relaxed": 1.89}}, "correlation_energy_U,_the_second_electron's_level_less_the_first's_eV": {"r²SCAN": 0.46, "HSE06": 0.22, "DD-PBE0": 0.34, "HISS": 0.68, "HSE06, relaxed": 0.2}, "stablest_of_these_charges_at_the_conduction_edge,_before_any_hop": {"r²SCAN": "−1", "HSE06": "−1", "DD-PBE0": "−1", "HISS": "−1", "HSE06, relaxed": "−1"}, "those_methods_agree_on_it": true, "formation_energy_of_this_site's_bare_vacancy,_before_any_settling_elsewhere,_by_charge_eV": {"+2": {"r²SCAN": 4.08, "HSE06": 4.66, "DD-PBE0": 5.7, "HISS": 5.87, "HSE06, relaxed": 4.73}, "0": {"r²SCAN": 3.79, "HSE06": 3.69, "DD-PBE0": 3.75, "HISS": 4.03, "HSE06, relaxed": 3.69}}, "energy_of_filling_it_from_½N₂,_with_electrons_at_the_conduction_edge_eV": {"from charge 0 to −1": {"r²SCAN": -0.02, "HSE06": -0.11, "DD-PBE0": -0.57, "HISS": -0.5, "HSE06, relaxed": -0.15}, "from charge +2 to −1": {"r²SCAN": -0.32, "HSE06": -1.08, "DD-PBE0": -2.52, "HISS": -2.35, "HSE06, relaxed": -1.2}}, "note_on_the_runs": "A run of rough relaxations has up to four, with the time of all and the steps of the longest.", "run_times": ["rough r²SCAN relaxations of a search, in our DFT code, 26 runs (168 atoms): 75 to 1,646 s each on 4 vCPUs (AMD EPYC, Intel Xeon).", "relaxations with a learned potential, and not DFT, 2 runs (168 atoms): 5 to 9 s each on one shared H100.", "r²SCAN relaxation and single point, in our DFT code, 3 runs (168 atoms): 329 to 368 s each on 8 vCPUs (Intel Xeon).", "single points in HSE06, DD-PBE0, HISS, with the search for lower states, in our DFT code, 3 runs (168 atoms): 50 to 90 s each on one H100.", "HSE06 relaxation and single point, in our DFT code, 3 runs (168 atoms): 26 to 49 s each on one H100.", "r²SCAN force constants by finite differences, in our DFT code, 3 runs (168 atoms): 239 to 883 s each on 8 vCPUs (AMD EPYC, Intel Xeon).", "the molecule N₂ in each method, with its modes, in our DFT code (2 atoms): 301 s on 8 vCPUs (Intel Xeon).", "the molecule O₂ in each method, in our DFT code (2 atoms): 68 s on one H200.", "rough r²SCAN relaxations of a search, in our DFT code (168 atoms): 10 s on one H200.", "r²SCAN relaxation and single point, in our DFT code (168 atoms): 14 s on one H200.", "single points in HSE06, DD-PBE0, HISS, with the search for lower states, in our DFT code (168 atoms): 38 s on one H200.", "HSE06 relaxation and single point, in our DFT code (168 atoms): 30 s on one H200.", "single points in r²SCAN, HSE06, DD-PBE0, HISS, with the search for lower states, in our DFT code (168 atoms): 137 s on one H200.", "single points in HSE06, with the search for lower states, in our DFT code (168 atoms): 41 s on one H200."]}